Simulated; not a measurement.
{"formula": "Sr3WN3", "space_group": "P6_3/m", "property": "band gap", "method": {"name": "HSE06, without phonons or spin–orbit coupling, but for the values that name the coupling", "program": "dft", "known_error": "In our tests HSE06 closed several narrow gaps, of up to 0.3 eV, and an optical one of 0.75 eV. A zero can also be false where the real crystal has a lower symmetry."}, "notes": ["The calculation keeps the crystal's symmetry, so it could miss a gap that needs orbitals or charges to order, or atoms to pair."], "caution": "The crystal's structure or ground state is in some doubt; see the notes after the results.", "values": {"band_gap_eV": 0.0, "band_gap_with_spin_orbit_eV": 0.0}, "structure": {"cell": {"a": 7.945, "c": 5.336}, "sites": [["Sr", "6h", 0.35, 0.0952, 0.25], ["W", "2c", "1/3", "2/3", 0.25], ["N", "6h", 0.1159, 0.6953, 0.25]], "relaxed_in": "r²SCAN", "starting_structure": "a calculated one from the Materials Project"}, "ground_state": {"method": "r²SCAN", "program": "dft", "energy_above_hull_meV_per_atom": 39, "band_gap_eV": 0.0, "band_gap_with_spin_orbit_eV": 0.0, "magnetic_order": "none"}, "notes_on_the_results": {"notes": ["The valence and conduction bands overlap, by at least 0.18 eV.", "When HSE06 is made self-consistent with spin–orbit coupling, any gap is still under 0.05 eV.", "The remaining notes are on the crystal's structure and ground state.", "The ground state's bands, in r²SCAN, touch or overlap only slightly, and that functional can close a real gap."]}, "run_times": {"this_property": ["HSE06 single point with band energies (14 atoms, 80 k-points, bands at 5 k-points): 38 s on 16 vCPUs (Intel Xeon).", "HSE06 single point (14 atoms, 80 k-points): 27 s on 16 vCPUs (AMD EPYC).", "HSE06+SOC single point with band energies (14 atoms, 80 k-points, bands at 2 k-points): 3.0 min on 32 vCPUs (AMD EPYC).", "Together these used 1.9 vCPU-hours."]}}